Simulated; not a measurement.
{"formula": "MgFeAlO4", "space_group": "P4_122", "property": "orbital make-up of the electronic states", "method": {"name": "r²SCAN+U (U = 2.5 eV on Fe), with Löwdin's projections of the states", "program": "our DFT code", "known_error": "In our tests on eleven compounds of Cr to Ni, VASP's U, which acts on other orbitals than our DFT code's, gave the d states 1 to 9 points more of the valence edge, in one made the lowest empty state another band's, and moved the d states' centre up by up to 0.4 eV and the anion's p down by up to 0.6 in the five where those were compared, while another choice of orbitals often changes a share by 10 to 60% of itself."}, "notes": ["Our DFT code projects the states on free atoms' orbitals, made orthogonal by Löwdin's method, and our own script averages over energy, so counts and shares are approximate.", "A shell's centre is the mean energy of the middle 80% of its filled states, over all its element's atoms, and its marks are the means around their 10% and 90% points. Its count includes its share of the bonds, so a formally empty shell has one too.", "What a shell has below the lowest energy that is counted, as in the 2s bands of N, O and F, is left out, so its count can be short.", "Energies are from the valence-band top, and states are counted down to −12 eV. A shell may have gaps between its marks, so its centre is a mean and needn't be a level. Weight in a distant band can pull a mark far out, and the centre too.", "The U lowers the filled states of the shell that it acts on and raises the empty ones, so these figures depend on its size.", "The shares of the highest filled and the lowest empty state are means over any states that are degenerate with them. Those within 0.3 eV can differ, since a flatter band nearby can outweigh that state.", "The rest of the states lies in shells that aren't named, such as most elements' outer s, or in no orbital, as between the atoms. Most metals' empty p shells aren't projected on, so their neighbours' counts and shares take in part of that weight.", "The remaining notes are on the crystal's structure and ground state.", "In our tests on oxides, the gap in r²SCAN with a U missed measured ones by 0.5 eV on average, and was about as often too wide as too narrow.", "r²SCAN+U can choose the wrong magnetic order, or give one to a crystal that really has none."], "values": {"filled_shells": {"Fe 3d": {"electrons_per_atom": 5.6, "centre_eV": -5.68, "lower_mark_eV": -7.0, "upper_mark_eV": -1.9}, "Al 3p": {"electrons_per_atom": 0.6, "centre_eV": -4.04, "lower_mark_eV": -5.8, "upper_mark_eV": -2.2}, "O 2p": {"electrons_per_atom": 5.3, "centre_eV": -2.83, "lower_mark_eV": -5.3, "upper_mark_eV": -0.9}}, "shares_within_0.3_eV_of_the_valence_band_top_percent": {"O 2p": 79, "Fe 3d": 17, "Al 3p": 1, "the rest": 3}, "shares_within_0.3_eV_of_the_conduction_band_bottom_percent": {"Fe 3d": 92, "O 2p": 6, "the rest": 1}, "shares_of_the_highest_filled_state_percent": {"O 2p": 81, "Fe 3d": 17, "the rest": 2}, "shares_of_the_lowest_empty_state_percent": {"Fe 3d": 92, "O 2p": 6, "the rest": 2}}, "structure": {"cell": {"a": 5.864, "c": 8.246}, "sites": [["Mg", "4c", 0.2512, 0.2512, 0.375], ["Fe", "4a", 0, 0.2577, 0], ["Al", "4b", 0.5, 0.2581, 0], ["O", "8d", 0.0314, 0.2625, 0.7539], ["O", "8d", 0.2622, 0.4819, 0.9819]], "relaxed_in": "r²SCAN+U (U = 2.5 eV on Fe)", "starting_structure": "a calculated one from the Open Quantum Materials Database"}, "ground_state": {"method": "r²SCAN+U", "program": "our DFT code", "energy_above_hull_meV_per_atom": 26, "magnetic_order": "antiferromagnetic"}, "run_times": {"this_property": ["Our DFT code, r²SCAN+U single point with density of states (56 atoms, 3×3×3 k-mesh, 7×7×7 k-mesh for the density of states, spin-polarised): 2.4 min on 16 vCPUs (AMD EPYC)."]}}